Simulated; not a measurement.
{"formula": "Pd3AuTe8", "space_group": "C2/m", "property": "electric field gradients and quadrupole couplings", "method": {"name": "r²SCAN+rVV10", "program": "our DFT code", "known_error": "These runs use's own PAW data, which differ from the ground state's."}, "notes": ["The gradients are for atoms at rest. Vzz is the tensor's principal value of largest size. A coupling is the size of eQVzz/h, for the isotope's tabulated quadrupole moment Q (Stone, IAEA, INDC(NDS)-0833, 2021). A site's number counts its element's sites in the structure's order.", "Spin–orbit coupling is left out, which can move the gradients at and beside Au and Te. In our tests it moved some heavy elements' by next to nothing, and Bi's in Bi₂Se₃ by over half."], "caution": "Some of these results are doubtful; see the notes after them.", "values": {"sites": {"Pd1": {"Vzz_1e21_V_per_m2": 1.36, "asymmetry": 0.46, "isotope": "105Pd", "quadrupole_coupling_size_MHz": 21.7, "highest_NQR_line_MHz": 6.28}, "Pd2": {"Vzz_1e21_V_per_m2": 1.59, "asymmetry": 0.21, "isotope": "105Pd", "quadrupole_coupling_size_MHz": 25.3, "highest_NQR_line_MHz": 7.54}, "Au": {"Vzz_1e21_V_per_m2": 8.91, "asymmetry": 0.54, "Vzz_axis": "at 79° to its shortest bond (to Te)", "isotope": "197Au", "quadrupole_coupling_size_MHz": 118, "highest_NQR_line_MHz": 61.7}, "Te1": {"Vzz_1e21_V_per_m2": 9.88, "asymmetry": 0.14}, "Te2": {"Vzz_1e21_V_per_m2": 16.2, "asymmetry": 0.46}, "Te3": {"Vzz_1e21_V_per_m2": -9.05, "asymmetry": 0.89}}}, "structure": {"cell": {"a": 10.281, "b": 8.159, "c": 8.75, "beta": 125.83}, "sites": [["Pd", "2a", 0, 0, 0], ["Pd", "4f", 0.25, 0.25, 0.5], ["Au", "2b", 0, 0.5, 0], ["Te", "4i", 0.0343, 0, 0.3356], ["Te", "4i", 0.4672, 0, 0.6497], ["Te", "8j", 0.2191, 0.2447, 0.1699]], "relaxed_in": "r²SCAN+rVV10", "starting_structure": "a calculated one from the Alexandria database"}, "ground_state": {"method": "r²SCAN+rVV10", "program": "our DFT code", "energy_above_hull_meV_per_atom": 7, "magnetic_order": "none"}, "notes_on_the_results": {"notes": ["By Löwdin's projections in our DFT code, Au's d orbitals hold 9.58 electrons, and dxy + dx²−y² − (dxz + dyz)/2 − dz² is −0.06, with z along the axis of Vzz. These counts move charge from anions to cations, so they compare only between sites with like neighbours, and to about 0.03 electron. A positive imbalance makes Vzz more positive, but uneven p orbitals, which aren't counted, often outweigh it.", "The gradient at Pd1 and Pd2 is what is left of large parts that cancel. In our repeats of gradients over 0.3 × 10²¹ V/m² that passed our other checks, our DFT code's and VASP's sizes differed by over a quarter at 3 of 36 sites of Pd.", "The gradient at Au is less sure than the known error says. Those of linear gold(I) were 11 to 38% too small, and those of square-planar gold(III) up to 1.9 mm/s off, most of all where the measured one is near zero.", "At Pd1, Pd2, Te1, Te2 and Te3, a coarser mesh of k-points may change the gradient by up to a quarter, or by 0.04 × 10²¹ V/m² where it is small.", "Where the asymmetry is near 1, Vzz's sign and axis say little.", "The remaining notes are on the crystal's structure and ground state.", "The crystal's relaxation began in space group P-1 with 12 atoms in the primitive cell, and ended within 0.03 Å of the higher symmetry of space group C2/m."]}, "run_times": {"this_property": ["Our DFT code, r²SCAN+rVV10 single point with electric field gradients (12 atoms, 768 k-points): 2.0 min on 16 vCPUs (Intel Xeon).", "Our DFT code, r²SCAN+rVV10 single point with electric field gradients on a coarser k-mesh as a check (12 atoms, 360 k-points): 2.0 min on 16 vCPUs (Intel Xeon).", "Our DFT code, r²SCAN+rVV10 single point (12 atoms, 360 k-points): 87 s on 16 vCPUs (Intel Xeon).", "Together these used 87 vCPU-minutes."]}}